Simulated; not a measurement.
{"formula": "Ga4SnSb2Te", "space_group": "I-42m", "property": "lattice thermal conductivity", "of": {"temperature_K": 300}, "method": {"name": "the phonons' Boltzmann equation with three-phonon, four-phonon and isotope scattering, and wave-like tunnelling between branches, on forces from r²SCAN+rVV10", "program": "The DFT code, phono3py 4.13 and FourPhonon 1.3, with our own scripts for the force constants", "known_error": "In our test of r²SCAN near 300 K on 44 crystals that are bonded in three dimensions, it lay typically 13% above single crystals' measured values and 50% above polycrystals', and one in ten was off by a factor of 2."}, "notes": ["The crystal is taken as perfectly ordered, and any mixing of its elements on one kind of site, as in a solid solution, would usually lower the conductivity, and greatly if their masses differ widely.", "The conductivity is a mean over directions, for the perfect lattice as it is at 0 K, whether or not that survives to this temperature.", "The force constants were fitted to the forces in 140 randomly displaced supercells, with Born charges found by perturbation theory with r²SCAN.", "The strongest bonds set the cubic forces' share, which says little of a loosely held atom.", "The carriers' medians are weighted by the heat that each mode carries, and that of the free path needn't be the product of the other two. These medians follow whichever modes still carry the heat, so more scattering can raise them.", "Branches are counted from the lowest at each wavevector.", "The phonons' mesh has 1,210 wavevectors, and a listed mode's share of the heat is that of all its equivalent wavevectors together. The modes nearest Γ also stand for the longer waves that the mesh misses, so their shares, and those of the lowest frequencies, depend on the mesh.", "Tunnelling between branches is in the conductivity, and is left out of the shares of the heat and of the medians.", "The grains' walls are taken to scatter every phonon. The values by axis within one grain have the bulk crystal's tunnelling.", "Wavevectors q are in the reciprocal axes of the conventional cell.", "The values leave out spin–orbit coupling.", "The remaining notes are on the crystal's structure and ground state.", "The ground state's two gaps alone don't show whether spin–orbit coupling has inverted the bands.", "Without spin–orbit coupling, a narrow gap in r²SCAN+rVV10 of a compound of Sb, Te, Hg or Tl can be too wide as well as too narrow.", "With spin–orbit coupling a gap in r²SCAN+rVV10 is usually too narrow, unless the bands are inverted, so it needn't be nearer the real one than the gap without."], "structure": {"cell": {"a": 6.131, "c": 12.32}, "sites": [["Ga", "8i", 0.2408, 0.2408, 0.1265], ["Sn", "2a", 0, 0, 0], ["Sb", "4d", 0, 0.5, 0.25], ["Te", "2b", 0, 0, 0.5]], "relaxed_in": "r²SCAN+rVV10", "starting_structure": "a calculated one from the Alexandria database"}, "values": {"conductivity_W_per_m_K": 14, "conductivity_by_axis_W_per_m_K": {"a": 15, "b": 15, "c": 13}, "isotopically_pure_conductivity_W_per_m_K": 15, "conductivity_in_100_nm_grains_W_per_m_K": 5.8, "conductivity_by_axis_within_one_100_nm_grain_W_per_m_K": {"a": 6.1, "b": 6.1, "c": 5.0}, "frequency_below_which_heat_is_carried_in_100_nm_grains_cm-1": {"50%": 59, "90%": 104}, "percent_of_heat_by_the_lowest_three_branches_in_100_nm_grains": 43, "lattice_thermal_diffusivity_mm2_per_s": 10, "isochoric_heat_capacity_MJ_per_m3_K": 1.37, "heat_carriers": {"median_free_path_nm": 180, "median_speed_km_per_s": 2.1, "median_lifetime_ps": 100, "percent_of_heat_capacity_that_carries_half_the_heat": 1.0}, "frequency_below_which_heat_is_carried_cm-1": {"50%": 33, "90%": 84}, "percent_of_heat_by_frequency_cm-1": {"0 to 20": 23, "20 to 40": 35, "40 to 60": 18, "60 to 80": 14, "80 to 100": 6, "100 to 120": 3, "over 120": 2}, "percent_of_heat_by_branch": {"1": 26, "2": 23, "3": 21, "4": 3, "5": 3, "6": 5, "7 to 24": 19}, "modes_that_carry_the_most_heat": [{"branch": 3, "at": "q = (1/11, 0, 0)", "equivalent_wavevectors": 4, "frequency_cm-1": 19, "speed_km_per_s": 3.8, "lifetime_ps": 500, "percent_of_heat": 5.2}, {"branch": 3, "at": "q = (1/11, 0, 1/5)", "equivalent_wavevectors": 8, "frequency_cm-1": 30, "speed_km_per_s": 3.9, "lifetime_ps": 180, "percent_of_heat": 3.8}, {"branch": 1, "at": "q = (1/11, 0, 1/5)", "equivalent_wavevectors": 8, "frequency_cm-1": 14, "speed_km_per_s": 1.9, "lifetime_ps": 670, "percent_of_heat": 3.1}, {"branch": 3, "at": "q = (0, 0, 1/5)", "equivalent_wavevectors": 2, "frequency_cm-1": 20, "speed_km_per_s": 3.8, "lifetime_ps": 500, "percent_of_heat": 2.9}, {"branch": 3, "at": "q = (1/11, 1/11, 0)", "equivalent_wavevectors": 4, "frequency_cm-1": 29, "speed_km_per_s": 4.0, "lifetime_ps": 280, "percent_of_heat": 2.9}, {"branch": 2, "at": "q = (1/11, 0, 0)", "equivalent_wavevectors": 4, "frequency_cm-1": 13, "speed_km_per_s": 2.5, "lifetime_ps": 550, "percent_of_heat": 2.5}, {"branch": 2, "at": "q = (1/11, 0, 1/5)", "equivalent_wavevectors": 8, "frequency_cm-1": 19, "speed_km_per_s": 2.5, "lifetime_ps": 270, "percent_of_heat": 2.3}, {"branch": 1, "at": "q = (1/11, 0, 0)", "equivalent_wavevectors": 4, "frequency_cm-1": 13, "speed_km_per_s": 2.5, "lifetime_ps": 480, "percent_of_heat": 2.1}], "heat_capacity_weighted_anharmonic_linewidth_percent_of_frequency": 0.74, "cubic_forces_at_classical_thermal_displacements_percent_of_harmonic": 18, "four_phonon_percent_of_heat_carrying_phonons_scattering": 13, "tunnelling_percent_of_conductivity": 1}, "ground_state": {"method": "r²SCAN+rVV10", "program": "dft", "energy_above_hull_meV_per_atom": 21, "magnetic_order": "none"}, "notes_on_the_results": {"notes": ["The conductivity would be 15% higher without four-phonon scattering, and unchanged in the relaxation-time approximation.", "Our own correction for the longest sound waves, which phono3py's mesh samples poorly, gives 13% of the conductivity.", "By the fitted force constants, the lowest optical mode at Γ is 52 cm⁻¹, moving the atoms mostly perpendicular to c, with 43% of its kinetic energy on Ga, 29% on Sb, 14% on Te and 14% on Sn; and the lowest mode of the waves that double the cell, at q = (1/2, 1/2, 0), is 40 cm⁻¹, moving the atoms mostly perpendicular to c, with 61% of its kinetic energy on Sb and 39% on Ga. Under 40 cm⁻¹ the fit can be off by tens of cm⁻¹, and can hide a weak instability.", "A separate calculation of its harmonic spectrum, by frozen waves, found no imaginary mode at its own wavevectors."]}, "run_times": {"this_property": ["Drawing of randomly displaced supercells: 1 s on 4 vCPUs (AMD EPYC).", "r²SCAN+rVV10 single point, 97 runs: from 25 s (24 atoms, 32 k-points) to 5.0 min (40 atoms, 24 k-points) on 4 vCPUs, summing to 2.2 h.", "r²SCAN+rVV10 single point, 37 runs: from 10 s (32 atoms, 16 k-points) to 79 s (40 atoms, 16 k-points) on 16 vCPUs, summing to 16 min.", "r²SCAN+rVV10 single point, 10 runs: from 3 s (32 atoms, 3×3×3 k-mesh) to 4 s (40 atoms, 16 k-points) on one H100 GPU, summing to 35 s.", "r²SCAN DFPT permittivity and Born charges with their ground state (8 atoms, 200 k-points, further k-points of its own for the field's response): 2.6 min on 16 vCPUs (Intel Xeon).", "phono3py and FourPhonon, phonon Boltzmann transport with three-phonon scattering and randomly sampled four-phonon processes, after a fit of force constants to given forces (8 atoms, 1,210 three-phonon q-points): 2.6 min on 16 vCPUs (Intel Xeon).", "Together these used 14 vCPU-hours and 35 s of an H100."]}}